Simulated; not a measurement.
{"defect": "a vacancy of O", "passivant": "N", "place": "1.5 Å into the monoclinic HfO₂ from interface 1, monoclinic HfO₂(001) under amorphous SiO₂", "stack": "monoclinic HfO₂(001) on amorphous SiO₂", "series": ["the passivants of one O vacancy (at O129, a vacancy of O) in a stack of monoclinic HfO₂(001) on amorphous SiO₂, by the passivant", "N at the O vacancy of monoclinic HfO₂ in a stack of monoclinic HfO₂(001) on amorphous SiO₂, by its depth at interface 1, monoclinic HfO₂(001) under amorphous SiO₂"], "model": "The clean cell has 267 atoms and is 11.5 × 11.6 Å in the plane. It repeats 13 Å of monoclinic HfO₂ and 14 Å of amorphous SiO₂, with no vacuum. The periodic stack has 13 Å of monoclinic HfO₂(001), at its own lattice, and 14 Å of amorphous SiO₂, with two abrupt interfaces and no hydrogen. The glass was melted and quenched between the crystal's faces, with springs to keep the crystal whole, on the learned potential NEP89, and then annealed on the learned potential PET-MAD, while a restraint kept the layers from polarising along the normal. This one was chosen from 8 that r²SCAN relaxed, by their energies, gaps, built-in fields and odd coordinations. r²SCAN aged it by keeping whichever of 377 local disturbances lowered it, and relaxed its atoms and its period. It is one model of many possible local structures.", "method": "Plane-wave PAW DFT in our DFT code, with waves that fade out about a cutoff of 510 eV and end at 561, the one k-point (¼, ¼, ¼) and 0.01 eV of Gaussian smearing. The meta-GGA r²SCAN and the screened hybrid HSE06 each relaxed all the atoms, at a fixed lattice. The learned potential PET-MAD, which knows no charge, relaxed 36 starts of the bare defect and 44 with the passivant, and proposed their forms. Rough neutral single points, and then the relaxed states' orbitals, suggested which charges could be stable with the Fermi level between about -0.5 and 6.9 eV on HSE06's scale below. No charge past ±4 was tried, nor past ±2 in a cell that differs from the clean one only by an O atom or an added H. This case is an exception, as its search went on to +5. r²SCAN relaxed the likeliest forms, and any that were built by rule, with the charge +2, +1, 0, −1 or −2 when bare and +5, +4, +3, +2, +1, 0, −1, −2, −3 or −4 with the passivant. In each charge that the bare defect or the passivated one held, it also relaxed any new form among the lowest two that another learned potential found from those forms and 32 or more distortions. For the bare and the passivated defect that search had two rounds, whose starts and forms are counted together, repeats included. The second had more and other distortions, and handed up to twice as many forms to r²SCAN. HSE06 relaxed the lowest of them, and further starts. Each charge's lowest state was then solved again with a free spin and a search for lower electronic states. A charge counts only if it stays at the defect, and its periodic images are removed by this study's own solution of Komsa and Pasquarello's model for layered dielectrics. The single points are only of the charges that HSE06 holds. So small a cell can't show a shallow level. A layer's band edges are calculated apart, in the same functional on a k-mesh, and lined up by the potential at its inner atoms. They are the bulk material's, and lack a thin layer's confinement, though a monolayer's are those of the lone sheet. A crystal's have r²SCAN's shift from spin–orbit coupling, which nothing else has, and a glass's lie in the tails of its bands. No energy has vibrations or temperature.", "known_errors": "Against 10 measured activation energies of H₂'s reaction with dangling bonds and of the H's loss, with zero-point terms, HSE06 was 0.35 eV off on average (16% of their size). That missed our marks, but beat predicting no change between like cases. The others' mean misses were: HISS 0.36 eV (17%), r²SCAN 0.39 eV (18%). At the Si and Ge of a channel, its barriers counted from H₂ in the gas were on average 0.33 eV too low (21%), and its energies to free an H atom 0.48 eV too high (18%). Some of the measured barriers count from H₂ dissolved in the oxide, which could move that first error by 0.1 eV (6%) either way. Those are all in Si, SiGe, SiC or SiO₂, and no other material's, passivant's or step's energy was checked. r²SCAN's anharmonic X–H stretches were on average 2.6% from 12 measured ones, some of them on free surfaces. That failed our check, as it did no better between like cases than predicting no change. Against 10 measured levels of dangling bonds at Si and SiC under SiO₂, HSE06 was 0.58 eV off on average (28% of the gap). That failed our check, as it did no better between like cases than predicting no change. On Si its +1/0 levels were on average 0.31 eV too low (28%), and its 0/−1 levels 0.13 eV too high (12%). On SiC those of a C adatom over a second-layer C, which may not be the measured centre, were 2.01 eV too high (62%). Against 46 measured levels of main-group defects in bulk crystals, placed in the middle of such stacks' channels, HSE06 gave a value for 43, and was 0.13 eV off on average (7% of the gap). That missed our marks, but beat predicting no change between like cases. Against 24 measured levels of transition metals placed likewise, HSE06 was 0.18 eV off on average (13% of the gap). That passed our check. Against 9 measured levels in insulators, which are less surely assigned, HSE06 gave a value for 7, and was 0.54 eV off on average (8% of the insulator's calculated gap), mostly too low. That missed our marks, but beat predicting no change between like cases. Against 36 measured valence offsets at insulators, HSE06 was 0.73 eV off on average (36% of their size), mostly too low. That missed our marks, but beat predicting no change between like cases. HSE06's isotropic hyperfine couplings were a median of 22% from 9 measured ones. That missed our marks, but beat predicting no change between like cases. This stack's HSE06 barrier for holes from monoclinic HfO₂ into amorphous SiO₂, as a mean over its interfaces, is 0.44 eV (43%) under the median of 2 laboratories' measurements. A 4×4 k-mesh moved r²SCAN's formation energies of seven defects by up to 0.03 eV (about 1%) in a stack on Si that is 12 Å wide, and a Si vacancy's by 0.18 eV (about 5%) in one of 11 Å. The search for forms had one round unless the method says two, and it can miss a lower one, above all in a glass. After one round, a harder search put some charge over 0.1 eV lower in r²SCAN in 18 of 70 random defects, by 0.55 eV on average (19% of those formation energies) and up to 1.3. After two, a third round did so in 8 of 50 others, by 0.47 eV on average (23% of those formation energies) and up to 1.0. A state with fewer than two unpaired electrons had our DFT code's light search for lower electronic states, and its standard one lowered none of 180 such states. In 139 defects, VASP's r²SCAN levels on the same structures differed by 0.02 eV on average (0.8% of the first layer's HSE06 gap). In 73 cases drawn at random, a wider search from another seed found a passivated form over 0.1 eV lower in r²SCAN for 21, by up to 3.44 eV (74% of its binding energy). In 69 cases, VASP's r²SCAN binding energy on the same structures differed by 0.03 eV on average (0.5%).", "notes": ["In HSE06's charge +3 the passivated vacancy has moved or spread, by the test that the bare one has. Such a charge's energies and levels include that rearrangement.", "Bare: At a level outside the gap of monoclinic HfO₂, one of the two charges would in time give its carrier to those bands. It stays at the defect here, since this thin cell's gap is wider or its own atoms hold it.", "With the passivant: In HSE06 these atoms have left their sites in the clean stack, by up to 2.2 Å: in charge +5, N268 and O108; in charge +4, N268; in charge +3, N268 and O241; in charge +1, O241. The energies and levels of such a charge include that rearrangement.", "With the passivant: In charge +5 and +3 the atoms ended in different forms in HSE06 and r²SCAN, so part of their difference is one of structure."], "conventions": "Edges, levels and orbitals count from each functional's own valence edge of monoclinic HfO₂, where that layer comes nearest to the bare defect. A built-in field makes that edge vary with depth, which moves any energy that changes the charge. A binding energy is what it takes to remove the passivant, and a reaction energy is negative where passivation gives energy off. An energy at an edge or at mid-gap has the Fermi level there in monoclinic HfO₂, and each defect in its lowest held charge. Atoms keep their numbers in the clean stack, added ones follow those, and z runs across the layers. Each near atom is at its periodic image nearest the defect, so a bond may cross the cell's edge. An IAO charge is an atom's charge in our DFT code's intrinsic atomic orbitals.", "band_edges_eV": {"HSE06": {"monoclinic HfO₂": {"valence": 0.0, "conduction": 5.68}, "amorphous SiO₂": {"valence": -0.55, "conduction": 6.93}}, "HISS": {"monoclinic HfO₂": {"valence": 0.0, "conduction": 6.51}, "amorphous SiO₂": {"valence": -0.62, "conduction": 7.92}}, "TASK": {"monoclinic HfO₂": {"valence": 0.0, "conduction": 5.51}, "amorphous SiO₂": {"valence": -0.48, "conduction": 8.02}}, "r²SCAN": {"monoclinic HfO₂": {"valence": 0.0, "conduction": 4.58}, "amorphous SiO₂": {"valence": -0.45, "conduction": 5.91}}, "G₀W₀ from HSE06, in the bulk crystal, on HSE06's scale, with no like correction to the defect's levels": {"known_error": "G₀W₀'s edges aren't shown to be better than the hybrids'. It has no vertex terms or vibrations, its gap of Si is 1.41 eV, or 26% over the 1.12 measured at room temperature, and a start from r²SCAN made seven crystals' gaps 6 to 15% narrower.", "monoclinic HfO₂": {"valence": -0.84, "conduction": 5.76}}}, "binding_energy_eV": {"against a free N atom": {"with both in charge +2": {"HSE06": 3.16, "HISS": 3.04, "r²SCAN": 3.17}, "with both in charge +1": {"HSE06": 4.16, "HISS": 4.0, "r²SCAN": 4.16}, "with both in charge 0": {"HSE06": 6.47, "HISS": 6.55, "r²SCAN": 6.66}, "with both in charge −1": {"HSE06": 9.7, "HISS": 9.71, "r²SCAN": 9.83}, "at the valence edge": {"HSE06": 5.55, "HISS": 6.56, "r²SCAN": 3.58}, "at mid-gap": {"HSE06": 5.42, "HISS": 4.86, "r²SCAN": 6.23}, "at the conduction edge": {"HSE06": 9.7, "HISS": 9.71, "r²SCAN": 9.8}}}, "reaction_energy_at_mid-gap_eV": {"exchanging atoms with N₂ molecules": {"HSE06": -0.52, "HISS": -0.17, "r²SCAN": -1.45}, "from NH₃, giving off 3/2 H₂": {"HSE06": 0.6, "HISS": 1.06, "r²SCAN": -0.46}}, "effect on the gap of monoclinic HfO₂": {"bare, it has a deep level in the gap; with the passivant, it has a deep level in the gap, though the search didn't reach charge +7, which may be lower": ["HSE06", "HISS", "TASK", "r²SCAN"]}, "lowest_held_charges_as_the_Fermi_level_rises_through_that_gap": {"bare": {"HSE06": ["+2", "+1", "0", "−1"], "HISS": ["+2", "+1", "0", "−1"], "TASK": ["+2", "+1", "0", "−1"], "r²SCAN": ["+2", "+1", "0"]}, "passivated": {"HSE06": ["+5", "+3", "+2", "0", "−1"], "HISS": ["+5", "+3", "+2", "0", "−1"], "TASK": ["+5", "+3", "+2", "0", "−1"], "r²SCAN": ["+3", "+2", "0", "−1"]}}, "charge_transition_levels_eV": {"bare": {"+2/+1": {"HSE06": 3.39, "HISS": 3.93, "TASK": 3.09, "r²SCAN": 2.59}, "+1/0": {"HSE06": 3.98, "HISS": 4.61, "TASK": 3.77, "r²SCAN": 3.27}, "0/−1": {"HSE06": 5.43, "HISS": 6.09, "TASK": 5.03, "r²SCAN": 4.62}, "−1/−2": {"HSE06": 5.89, "HISS": 6.81, "TASK": 5.74, "r²SCAN": 5.03}}, "passivated": {"+5/+4, which are never the lowest together in HSE06": {"HSE06": 0.81, "HISS": 1.06, "TASK": 0.76, "r²SCAN": -0.19}, "+5/+3": {"HSE06": 0.62, "HISS": 0.9, "TASK": 0.09, "r²SCAN": -0.31}, "+4/+3, which are never the lowest together in HSE06": {"HSE06": 0.42, "HISS": 0.75, "TASK": -0.57, "r²SCAN": -0.44}, "+3/+2": {"HSE06": 1.16, "HISS": 1.71, "TASK": 0.9, "r²SCAN": 0.41}, "+2/+1, which are never the lowest together in HSE06": {"HSE06": 2.39, "HISS": 2.97, "TASK": 1.9, "r²SCAN": 1.6}, "+2/0": {"HSE06": 2.03, "HISS": 2.52, "TASK": 1.38, "r²SCAN": 1.18}, "+1/0, which are never the lowest together in HSE06": {"HSE06": 1.68, "HISS": 2.06, "TASK": 0.87, "r²SCAN": 0.77}, "0/−1": {"HSE06": 2.2, "HISS": 2.93, "TASK": 1.52, "r²SCAN": 1.45}}}, "agreement_of_the_functionals": {"spread_of_the_binding_energy_at_mid-gap": "1.37 eV, or 25% of HSE06's binding energy", "all_give_the_reaction_with_the_elements_one_sign": true}, "bare_at_mid-gap_in_HSE06": [{"charge": "+2", "net_spin_moment_mu_B": 0, "atoms": [{"atom": "Hf43", "bonds_angstrom": {"O111": 1.945, "O93": 2.041, "O133": 2.143, "O108": 2.147, "O141": 2.261, "O253": 2.266}, "iao_charge": 1.62, "iao_charge_in_the_clean_stack": 1.63}, {"atom": "Hf47", "bonds_angstrom": {"O241": 1.987, "O245": 2.008, "O138": 2.077, "O117": 2.178, "O105": 2.227, "O265": 2.276}, "iao_charge": 1.62, "iao_charge_in_the_clean_stack": 1.64}, {"atom": "Hf37", "bonds_angstrom": {"O89": 2.014, "O93": 2.034, "O72": 2.035, "O105": 2.068, "O67": 2.184, "O116": 2.248}, "iao_charge": 1.54, "iao_charge_in_the_clean_stack": 1.57}], "distances_across_the_defect_angstrom": {"Hf43–Hf37": 3.63, "Hf47–Hf37": 4.0, "Hf43–Hf47": 4.45}, "largest_move_of_a_host_atom_angstrom": {"within 5 Å": 0.68, "beyond": 0.12}, "localised_orbitals": [{"eV": 4.52, "spin": "both", "filling": 0.0, "share_on_the_near_atoms": 0.86, "largest_shares": {"Hf43": 0.34, "Hf47": 0.1, "O105": 0.1, "O93": 0.07}}, {"eV": 5.29, "spin": "both", "filling": 0.0, "share_on_the_near_atoms": 0.57, "largest_shares": {"Hf43": 0.31, "O111": 0.07, "Hf37": 0.05}}, {"eV": 5.44, "spin": "both", "filling": 0.0, "share_on_the_near_atoms": 0.53, "largest_shares": {"Hf43": 0.15, "Hf47": 0.09, "Hf37": 0.07, "Hf50": 0.05}}], "included_correction_for_periodic_images_eV": 0.14}], "passivated_in_HSE06": [{"charge": "+5", "net_spin_moment_mu_B": 0, "atoms": [{"atom": "N268", "bonds_angstrom": {"O241": 1.225, "O108": 1.241, "Hf47": 2.432}, "bond_angles_degrees": [78.1, 117.0, 164.8], "iao_charge": 0.34}, {"atom": "Hf33", "bonds_angstrom": {"O52": 1.98, "O89": 2.012, "O92": 2.045, "O79": 2.129, "O70": 2.154, "O114": 2.17}, "iao_charge": 1.51, "iao_charge_in_the_clean_stack": 1.54}, {"atom": "O108", "bonds_angstrom": {"N268": 1.241, "Hf43": 2.205}, "bond_angles_degrees": [129.7], "iao_charge": -0.37, "iao_charge_in_the_clean_stack": -0.82}, {"atom": "Hf36", "bonds_angstrom": {"O88": 1.958, "O73": 2.048, "O92": 2.059, "O106": 2.117, "O122": 2.159, "O62": 2.215}, "iao_charge": 1.56, "iao_charge_in_the_clean_stack": 1.55}, {"atom": "O117", "bonds_angstrom": {"Hf45": 2.034, "Hf47": 2.107, "Hf31": 2.364}, "bond_angles_degrees": [105.7, 107.0, 137.1], "iao_charge": -0.81, "iao_charge_in_the_clean_stack": -0.84}, {"atom": "Hf39", "bonds_angstrom": {"O98": 1.96, "O81": 1.965, "O124": 2.043, "O80": 2.062, "O70": 2.164, "O111": 2.546}, "iao_charge": 1.54, "iao_charge_in_the_clean_stack": 1.58}, {"atom": "Hf45", "bonds_angstrom": {"O249": 1.946, "O117": 2.034, "O255": 2.113, "O98": 2.118, "O124": 2.175, "O106": 2.219}, "iao_charge": 1.53, "iao_charge_in_the_clean_stack": 1.57}, {"atom": "O138", "bonds_angstrom": {"Si166": 1.643, "Hf47": 1.927}, "bond_angles_degrees": [99.0], "iao_charge": -0.8, "iao_charge_in_the_clean_stack": -0.86}], "new_bonds_angstrom": {"Hf2–O230": 2.62, "Hf47–N268": 2.43, "O108–N268": 1.24, "O241–N268": 1.22}, "broken_bonds_angstrom": {"Hf33–O108": 3.32, "Hf36–O117": 3.23, "Hf39–O108": 4.39, "Hf45–O138": 3.44, "Hf47–O105": 3.24, "Hf49–O108": 3.1}, "largest_move_of_a_host_atom_angstrom": {"within 5 Å": 2.05, "beyond": 0.91}, "localised_orbitals": [{"eV": 2.18, "spin": "both", "filling": 0.0, "share_on_the_near_atoms": 0.97, "largest_shares": {"N268": 0.46, "O241": 0.24, "O108": 0.19}}, {"eV": 3.9, "spin": "both", "filling": 0.0, "share_on_the_near_atoms": 0.35, "largest_shares": {"Hf39": 0.2, "Hf43": 0.13, "O108": 0.07, "O124": 0.07}}], "included_correction_for_periodic_images_eV": 1.01}, {"charge": "+4", "net_spin_moment_mu_B": 1, "atoms": [{"atom": "N268", "bonds_angstrom": {"O241": 1.295, "O108": 1.36, "Hf43": 2.259}, "bond_angles_degrees": [72.8, 114.5, 148.7], "iao_charge": 0.06}, {"atom": "O241", "bonds_angstrom": {"N268": 1.295, "Hf47": 2.255, "Hf42": 2.544}, "bond_angles_degrees": [98.2, 127.6, 127.9], "iao_charge": -0.4, "iao_charge_in_the_clean_stack": -0.69}, {"atom": "Hf39", "bonds_angstrom": {"O81": 1.971, "O98": 1.982, "O124": 2.05, "O80": 2.09, "O70": 2.222, "O111": 2.455}, "iao_charge": 1.58, "iao_charge_in_the_clean_stack": 1.58}, {"atom": "O108", "bonds_angstrom": {"N268": 1.36, "Hf43": 2.267, "Hf33": 2.38, "Hf49": 2.519}, "bond_angles_degrees": [72.2, 99.4, 104.2, 112.9, 114.8, 150.0], "iao_charge": -0.49, "iao_charge_in_the_clean_stack": -0.82}], "new_bonds_angstrom": {"Hf43–N268": 2.26, "O108–N268": 1.36, "O241–N268": 1.29}, "broken_bonds_angstrom": {"Hf39–O108": 3.27}, "largest_move_of_a_host_atom_angstrom": {"within 5 Å": 0.9, "beyond": 0.21}, "hirshfeld_spins": {"N268": 0.48, "O241": 0.27, "O108": 0.12}, "hyperfine_couplings_MHz": [{"atom": "O241", "isotope": "O-17", "isotropic": -31.2, "principal_values": [-132.3, 17.9, 20.9]}, {"atom": "N268", "isotope": "N-14", "isotropic": 38.3, "principal_values": [3.7, 5.0, 106.1]}, {"atom": "O108", "isotope": "O-17", "isotropic": -11.8, "principal_values": [-54.2, 7.9, 10.8]}, {"atom": "Hf43", "isotope": "Hf-177", "isotropic": 11.7, "principal_values": [8.7, 9.8, 16.8]}], "localised_orbitals": [{"eV": -0.39, "spin": "up", "filling": 1.0, "share_on_the_near_atoms": 0.51, "largest_shares": {"N268": 0.21, "O241": 0.14, "O108": 0.09, "O263": 0.04}}, {"eV": 2.75, "spin": "down", "filling": 0.0, "share_on_the_near_atoms": 0.95, "largest_shares": {"N268": 0.43, "O241": 0.23, "O108": 0.11, "Hf43": 0.08}}, {"eV": 4.48, "spin": "up", "filling": 0.0, "share_on_the_near_atoms": 0.48, "largest_shares": {"Hf39": 0.14, "Hf43": 0.08, "Hf47": 0.07, "O108": 0.07}}], "included_correction_for_periodic_images_eV": 0.69}, {"charge": "+3", "net_spin_moment_mu_B": 2, "atoms": [{"atom": "N268", "bonds_angstrom": {"O241": 1.263, "Hf42": 2.571}, "bond_angles_degrees": [153.1], "iao_charge": -0.07}, {"atom": "O241", "bonds_angstrom": {"N268": 1.263, "Hf43": 2.31, "Hf47": 2.346}, "bond_angles_degrees": [88.5, 120.9, 148.6], "iao_charge": -0.35, "iao_charge_in_the_clean_stack": -0.69}, {"atom": "Hf42", "bonds_angstrom": {"O122": 1.993, "O92": 2.065, "O109": 2.074, "O244": 2.122, "O114": 2.161, "O233": 2.178, "N268": 2.571}, "iao_charge": 1.56, "iao_charge_in_the_clean_stack": 1.53}], "new_bonds_angstrom": {"Hf42–N268": 2.57, "Hf43–O241": 2.31, "O241–N268": 1.26}, "broken_bonds_angstrom": {"Hf42–O241": 3.74}, "largest_move_of_a_host_atom_angstrom": {"within 5 Å": 2.09, "beyond": 0.26}, "hirshfeld_spins": {"N268": 1.27, "O241": 0.45}, "hyperfine_couplings_MHz": [{"atom": "N268", "isotope": "N-14", "isotropic": 29.5, "principal_values": [-11.2, 47.3, 52.5]}, {"atom": "O241", "isotope": "O-17", "isotropic": -20.2, "principal_values": [-43.9, -35.0, 18.4]}, {"atom": "Hf43", "isotope": "Hf-177", "isotropic": 13.2, "principal_values": [11.5, 12.0, 16.2]}, {"atom": "Hf47", "isotope": "Hf-177", "isotropic": -8.6, "principal_values": [-10.7, -9.2, -5.9]}], "localised_orbitals": [{"eV": 2.59, "spin": "down", "filling": 0.0, "share_on_the_near_atoms": 0.95, "largest_shares": {"N268": 0.54, "O241": 0.17}}, {"eV": 3.78, "spin": "down", "filling": 0.0, "share_on_the_near_atoms": 0.94, "largest_shares": {"N268": 0.58, "O241": 0.2}}], "included_correction_for_periodic_images_eV": 0.39}, {"charge": "+2", "net_spin_moment_mu_B": 1, "atoms": [{"atom": "N268", "bonds_angstrom": {"O241": 1.331, "Hf43": 2.176, "Hf47": 2.178}, "bond_angles_degrees": [70.1, 124.5, 164.3], "iao_charge": -0.37}, {"atom": "O241", "bonds_angstrom": {"N268": 1.331, "Hf47": 2.132, "Hf42": 2.716}, "bond_angles_degrees": [73.9, 120.8, 163.1], "iao_charge": -0.38, "iao_charge_in_the_clean_stack": -0.69}], "new_bonds_angstrom": {"Hf43–N268": 2.18, "Hf47–N268": 2.18, "O241–N268": 1.33}, "largest_move_of_a_host_atom_angstrom": {"within 5 Å": 1.08, "beyond": 0.33}, "hirshfeld_spins": {"N268": 0.53, "O241": 0.33}, "hyperfine_couplings_MHz": [{"atom": "O241", "isotope": "O-17", "isotropic": -39.8, "principal_values": [-161.8, 19.1, 23.4]}, {"atom": "N268", "isotope": "N-14", "isotropic": 20.9, "principal_values": [-10.6, -8.4, 81.6]}, {"atom": "Hf43", "isotope": "Hf-177", "isotropic": -10.7, "principal_values": [-13.2, -12.2, -6.7]}, {"atom": "O105", "isotope": "O-17", "isotropic": -4.7, "principal_values": [-8.5, -2.8, -2.8]}], "localised_orbitals": [{"eV": -0.14, "spin": "up", "filling": 1.0, "share_on_the_near_atoms": 0.86, "largest_shares": {"N268": 0.42, "O241": 0.24, "Hf47": 0.06}}, {"eV": 0.15, "spin": "down", "filling": 1.0, "share_on_the_near_atoms": 0.89, "largest_shares": {"N268": 0.43, "O241": 0.25, "Hf47": 0.08}}, {"eV": 0.26, "spin": "up", "filling": 1.0, "share_on_the_near_atoms": 0.96, "largest_shares": {"N268": 0.49, "O241": 0.32}}, {"eV": 3.57, "spin": "down", "filling": 0.0, "share_on_the_near_atoms": 0.95, "largest_shares": {"N268": 0.46, "O241": 0.27, "Hf43": 0.08}}], "included_correction_for_periodic_images_eV": 0.17}, {"charge": "+1", "net_spin_moment_mu_B": 0, "atoms": [{"atom": "N268", "bonds_angstrom": {"O241": 1.5, "Hf43": 2.083, "Hf47": 2.127, "Hf37": 2.288}, "bond_angles_degrees": [69.8, 74.7, 100.8, 113.7, 117.9, 138.9], "iao_charge": -0.55}, {"atom": "Hf42", "bonds_angstrom": {"O122": 1.988, "O109": 2.031, "O92": 2.053, "O244": 2.106, "O114": 2.143, "O233": 2.153}, "iao_charge": 1.57, "iao_charge_in_the_clean_stack": 1.53}, {"atom": "O241", "bonds_angstrom": {"N268": 1.5, "Hf47": 2.138, "Hf43": 2.224}, "bond_angles_degrees": [64.6, 69.0, 129.3], "iao_charge": -0.53, "iao_charge_in_the_clean_stack": -0.69}], "new_bonds_angstrom": {"Hf37–N268": 2.29, "Hf43–O241": 2.22, "Hf43–N268": 2.08, "Hf47–N268": 2.13, "O241–N268": 1.5}, "broken_bonds_angstrom": {"Hf42–O241": 3.46}, "largest_move_of_a_host_atom_angstrom": {"within 5 Å": 1.81, "beyond": 0.23}, "localised_orbitals": [{"eV": 0.01, "spin": "both", "filling": 1.0, "share_on_the_near_atoms": 0.65, "largest_shares": {"N268": 0.28, "O241": 0.11, "O105": 0.06, "O143": 0.05}}, {"eV": 1.17, "spin": "both", "filling": 1.0, "share_on_the_near_atoms": 0.94, "largest_shares": {"N268": 0.46, "O241": 0.34}}], "included_correction_for_periodic_images_eV": 0.05}, {"charge": "0", "net_spin_moment_mu_B": 1, "atoms": [{"atom": "N268", "bonds_angstrom": {"Hf43": 2.122, "Hf47": 2.174, "Hf37": 2.347}, "bond_angles_degrees": [97.6, 117.5, 144.0], "iao_charge": -0.7}], "new_bonds_angstrom": {"Hf37–N268": 2.35, "Hf43–N268": 2.12, "Hf47–N268": 2.17}, "largest_move_of_a_host_atom_angstrom": {"within 5 Å": 0.15, "beyond": 0.14}, "hirshfeld_spins": {"N268": 0.76}, "hyperfine_couplings_MHz": [{"atom": "N268", "isotope": "N-14", "isotropic": 18.3, "principal_values": [-19.5, -18.5, 92.9]}, {"atom": "Hf47", "isotope": "Hf-177", "isotropic": -28.6, "principal_values": [-30.3, -29.1, -26.3]}, {"atom": "Hf43", "isotope": "Hf-177", "isotropic": -23.4, "principal_values": [-25.4, -24.6, -20.1]}, {"atom": "O241", "isotope": "O-17", "isotropic": -6.3, "principal_values": [-17.9, -0.6, -0.5]}], "localised_orbitals": [{"eV": 0.09, "spin": "up", "filling": 1.0, "share_on_the_near_atoms": 0.47, "largest_shares": {"N268": 0.22, "O191": 0.07, "O105": 0.07, "O124": 0.06}}, {"eV": 0.38, "spin": "down", "filling": 1.0, "share_on_the_near_atoms": 0.84, "largest_shares": {"N268": 0.53, "O105": 0.11}}, {"eV": 3.24, "spin": "down", "filling": 0.0, "share_on_the_near_atoms": 0.95, "largest_shares": {"N268": 0.65}}], "included_correction_for_periodic_images_eV": 0.0}, {"charge": "−1", "net_spin_moment_mu_B": 0, "atoms": [{"atom": "N268", "bonds_angstrom": {"Hf43": 1.991, "Hf47": 2.08, "Hf37": 2.148}, "bond_angles_degrees": [100.0, 117.6, 141.9], "iao_charge": -0.9}], "new_bonds_angstrom": {"Hf37–N268": 2.15, "Hf43–N268": 1.99, "Hf47–N268": 2.08}, "largest_move_of_a_host_atom_angstrom": {"within 5 Å": 0.14, "beyond": 0.06}, "localised_orbitals": [{"eV": 0.74, "spin": "both", "filling": 1.0, "share_on_the_near_atoms": 0.83, "largest_shares": {"N268": 0.51, "O105": 0.1}}, {"eV": 1.26, "spin": "both", "filling": 1.0, "share_on_the_near_atoms": 0.94, "largest_shares": {"N268": 0.64}}], "included_correction_for_periodic_images_eV": 0.04, "near_atoms_angstrom": {"N268": [-0.01, 0.0, -0.06], "Hf43": [-1.98, -0.23, 0.09], "Hf47": [1.61, 0.91, 0.88], "Hf37": [0.33, -0.88, -1.99], "O93": [-1.68, -1.28, -1.68], "O105": [2.29, -0.84, -1.21], "O241": [0.82, 2.69, 0.93], "O89": [-0.11, 0.89, -2.91], "O253": [-1.75, -2.3, 0.96], "O108": [-2.36, 1.61, -1.17], "O116": [0.59, -2.87, -1.01], "O245": [1.31, 0.76, 2.87], "O265": [2.61, -1.2, 1.55], "O141": [-2.77, 1.58, 1.47], "O117": [2.93, 1.75, -0.81], "Hf41": [2.46, -2.5, 0.04], "O145": [0.86, -3.07, 1.5]}}], "higher_forms_with_the_passivant": {"charge +3": {"r²SCAN": [{"eV_higher": 0.2, "net_spin_moment_mu_B": 0, "new_bonds_angstrom": {"Hf43–N268": 2.31, "Hf47–N268": 2.26, "O241–N268": 1.23}, "broken_bonds_angstrom": {"Hf42–O241": 2.86}}, {"eV_higher": 1.47, "net_spin_moment_mu_B": 0, "new_bonds_angstrom": {"Hf43–N268": 2.2, "O108–N268": 1.47, "O241–N268": 1.44}, "broken_bonds_angstrom": {"Hf39–O108": 3.19}}, {"eV_higher": 1.58, "net_spin_moment_mu_B": 0, "new_bonds_angstrom": {"Hf37–O60": 2.19, "Hf43–N268": 2.35, "Hf47–N268": 2.26, "O105–N268": 1.24}, "broken_bonds_angstrom": {"Hf31–O105": 3.54, "Hf36–O117": 2.89, "Hf41–O105": 3.24}}]}, "charge +2": {"HSE06": [{"eV_higher": 0.1, "net_spin_moment_mu_B": 1, "new_bonds_angstrom": {"Hf37–N268": 2.87, "Hf43–O241": 2.29, "Hf43–N268": 2.15, "Hf47–N268": 2.18, "O241–N268": 1.36}, "broken_bonds_angstrom": {"Hf42–O241": 3.58}}], "r²SCAN": [{"eV_higher": 0.05, "net_spin_moment_mu_B": 1, "new_bonds_angstrom": {"Hf43–O241": 2.27, "Hf43–N268": 2.15, "Hf47–N268": 2.18, "O241–N268": 1.38}, "broken_bonds_angstrom": {"Hf42–O241": 3.58}}, {"eV_higher": 1.01, "net_spin_moment_mu_B": 1, "new_bonds_angstrom": {"Hf43–N268": 2.14, "Hf47–N268": 2.23, "O93–N268": 1.36}, "broken_bonds_angstrom": {"Hf34–O93": 4.16, "Hf47–O105": 3.03}}, {"eV_higher": 1.3, "net_spin_moment_mu_B": 1, "new_bonds_angstrom": {"Hf37–N268": 2.25, "Hf47–N268": 2.21, "O105–N268": 1.42}}, {"eV_higher": 1.38, "net_spin_moment_mu_B": 1, "new_bonds_angstrom": {"Hf43–N268": 2.37, "Hf47–N268": 2.25, "O105–N268": 1.4}, "broken_bonds_angstrom": {"Hf31–O105": 3.09}}]}, "charge +1": {"HSE06": [{"eV_higher": 0.16, "net_spin_moment_mu_B": 0, "new_bonds_angstrom": {"Hf43–N268": 2.07, "Hf47–N268": 2.11, "O241–N268": 1.5}}], "r²SCAN": [{"eV_higher": 0.14, "net_spin_moment_mu_B": 0, "new_bonds_angstrom": {"Hf43–N268": 2.07, "Hf47–N268": 2.11, "O241–N268": 1.52}}, {"eV_higher": 0.22, "net_spin_moment_mu_B": 2, "new_bonds_angstrom": {"Hf37–N268": 2.86, "Hf43–N268": 2.22, "Hf47–N268": 2.2}}, {"eV_higher": 0.6, "net_spin_moment_mu_B": 0, "new_bonds_angstrom": {"Hf37–N268": 2.19, "Hf47–N268": 2.16, "O105–N268": 1.55}}, {"eV_higher": 0.73, "net_spin_moment_mu_B": 0, "new_bonds_angstrom": {"Hf37–N268": 2.3, "Hf43–N268": 2.24, "Hf47–N268": 2.17, "O105–N268": 1.57}, "broken_bonds_angstrom": {"Hf31–O105": 2.94}}]}, "charge 0": {"r²SCAN": [{"eV_higher": 3.15, "net_spin_moment_mu_B": 1, "new_bonds_angstrom": {"Hf37–N268": 2.29, "Hf43–O241": 2.2, "Hf43–N268": 2.1, "Hf47–N268": 2.15, "O241–N268": 1.54}, "broken_bonds_angstrom": {"Hf42–O241": 3.22}}]}}, "charges_tried_and_not_held_with_the_passivant": {"r²SCAN": {"−2": "an electron lay in the stack's own empty states, wholly or in part", "−3": "an electron lay in the stack's own empty states, wholly or in part", "−4": "an electron lay in the stack's own empty states, wholly or in part"}}, "run_times": ["r²SCAN relaxation in our DFT code, 14 runs (266 to 267 atoms): 128 to 1,301 s each on 16 vCPUs (AMD EPYC, Intel Xeon).", "search of the defect's forms with the learned potential PET-MAD, 4 runs (266 to 267 atoms): 203 to 369 s each on 16 vCPUs (AMD EPYC, Intel Xeon).", "r²SCAN single point with a search for lower states in our DFT code, 6 runs (266 to 267 atoms): 174 to 639 s each on 32 vCPUs (AMD EPYC).", "r²SCAN rough single points on the proposed forms in our DFT code, 5 runs (266 to 267 atoms): 59 to 326 s each on 16 vCPUs (AMD EPYC, AMD EPYC 9755, Intel Xeon, Intel Xeon 6975P-C).", "relaxations with a learned potential, and not DFT, 21 runs (266 to 267 atoms): 5 to 14 s each on one shared H100.", "HSE06 relaxation in our DFT code (267 atoms): 445 s on 32 vCPUs (AMD EPYC).", "HSE06 single point with a search for lower states in our DFT code, 4 runs (266 to 267 atoms): 60 to 66 s each on one H200.", "HSE06 relaxation in our DFT code, 5 runs (266 atoms): 22 to 52 s each on one H200.", "HSE06 single point with a search for lower states in our DFT code, 9 runs (266 to 267 atoms): 59 to 140 s each on one H100.", "HISS single point with a search for lower states in our DFT code, 5 runs (266 to 267 atoms): 83 to 113 s each on one H200.", "HISS single point with a search for lower states in our DFT code, 8 runs (266 to 267 atoms): 71 to 169 s each on one H100.", "TASK single point with a search for lower states in our DFT code, 5 runs (266 atoms): 285 to 892 s each on 32 vCPUs (AMD EPYC, Intel Xeon).", "TASK single point with a search for lower states in our DFT code (267 atoms): 20 s on one H200.", "r²SCAN relaxation in our DFT code, 50 runs (267 atoms): 11 to 65 s each on one H100.", "r²SCAN single point with a search for lower states in our DFT code, 8 runs (267 atoms): 18 to 45 s each on one H100.", "HSE06 relaxation in our DFT code, 10 runs (267 atoms): 20 to 50 s each on one H100.", "TASK single point with a search for lower states in our DFT code, 7 runs (267 atoms): 19 to 35 s each on one H100."]}